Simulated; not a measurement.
{"formula": "TbIrSi3", "space_group": "I4mm", "property": "electric field gradients and quadrupole couplings", "method": {"name": "r²SCAN", "program": "our DFT code", "known_error": "These runs use's own PAW data, which differ from the ground state's."}, "notes": ["The gradients are for atoms at rest. Vzz is the tensor's principal value of largest size. A coupling is the size of eQVzz/h, for the isotope's tabulated quadrupole moment Q (Stone, IAEA, INDC(NDS)-0833, 2021). A site's number counts its element's sites in the structure's order.", "Spin–orbit coupling is left out, which can move the gradients at and beside Ir. In our tests it moved some heavy elements' by next to nothing, and Bi's in Bi₂Se₃ by over half.", "In our tests on five metals of lanthanides with 4f in the core, each relaxed in both codes, our DFT code's and VASP's gradients at atoms other than the lanthanide and Pt differed by up to a quarter, and small ones and their asymmetries by more.", "Any hyperfine field from the 4f moments of Tb is left out.", "The remaining notes are on the crystal's structure and ground state.", "Tb is calculated as trivalent, with its 4f electrons held in the core, so their moment and levels are left out. Its PAW file is pslibrary's, regenerated with an added f projector that was set by agreement with VASP.", "The ground state's values with spin–orbit coupling are our DFT code's without it, plus the changes that VASP finds in r²SCAN, since our DFT code can't add it with our PAW files that hold 4f electrons in the core."], "caution": "Some of these results are doubtful; see the notes after them.", "values": {"sites": {"Tb": {"Vzz_1e21_V_per_m2": null}, "Ir": {"Vzz_1e21_V_per_m2": -9.76, "asymmetry": 0.0, "Vzz_axis": "along c (towards a neighbouring Si)", "isotope": "191Ir", "quadrupole_coupling_size_MHz": 193, "highest_NQR_line_MHz": 96.3}, "Si1": {"Vzz_1e21_V_per_m2": -4.46, "asymmetry": 0.0}, "Si2": {"Vzz_1e21_V_per_m2": 5.98, "asymmetry": 0.13}}}, "structure": {"cell": {"a": 4.176, "c": 9.78}, "sites": [["Tb", "2a", 0, 0, 0], ["Ir", "2a", 0, 0, 0.3447], ["Si", "2a", 0, 0, 0.5824], ["Si", "4b", 0, 0.5, 0.2327]], "relaxed_in": "r²SCAN", "starting_structure": "a calculated one from the Materials Project"}, "ground_state": {"method": "r²SCAN", "program": "our DFT code", "energy_above_hull_meV_per_atom": 0, "magnetic_order_without_4f_moments": "none"}, "notes_on_the_results": {"notes": ["In 10²¹ V/m², Vzz comes out as +4.25 (asymmetry 0.00) at Tb. That isn't given as a value, since the 4f electrons are frozen as a round shell, which leaves out their own gradient.", "By Löwdin's projections in our DFT code, Ir's d orbitals hold 8.14 electrons, and dxy + dx²−y² − (dxz + dyz)/2 − dz² is −0.03, with z along the axis of Vzz. These counts move charge from anions to cations, so they compare only between sites with like neighbours, and to about 0.03 electron. A positive imbalance makes Vzz more positive, but uneven p orbitals, which aren't counted, often outweigh it.", "The gradient at Ir is less sure than the known error says.", "At Si1 and Si2, a coarser mesh of k-points may change the gradient by up to a quarter, or by 0.04 × 10²¹ V/m² where it is small."]}, "run_times": {"this_property": ["Our DFT code, r²SCAN single point with electric field gradients (5 atoms, 4,800 k-points): 75 s on 4 vCPUs (Intel Xeon).", "Our DFT code, r²SCAN single point with electric field gradients on a coarser k-mesh as a check (5 atoms, 2,025 k-points): 32 s on 4 vCPUs (Intel Xeon).", "Our DFT code, r²SCAN single point (5 atoms, 1,125 k-points): 10 s on 4 vCPUs (AMD EPYC).", "Together these used 7.8 vCPU-minutes."]}}